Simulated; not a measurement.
{"formula": "C12H12F12", "space_group": "P-1", "property": "refractive index and optical absorption", "method": {"name": "r²SCAN+rVV10 by independent particles, moved to HSE06's gap, without excitons, local fields, phonons or spin–orbit coupling", "program": "dft", "known_error": "In our tests on three crystals of molecules or rare-gas atoms the refractive index was 6 to 9% too high, partly because their relaxed cells are denser than the measured ones."}, "notes": ["The onsets rest on HSE06's gap, which is too narrow in such crystals, and leave out excitons, which lower a real edge and so take back much of that error, or reverse it. In our two tests, that gap lay 0.3 and 0.4 eV above the measured edge of absorption.", "Coordinates of k are in the reciprocal axes of the conventional cell.", "The remaining notes are on the crystal's structure and ground state.", "In a crystal of molecules, the gap in r²SCAN+rVV10 was typically 35 to 45% narrower than by G₀W₀ in our tests."], "structure": {"cell": {"a": 6.142, "b": 6.43, "c": 8.797, "alpha": 71.19, "beta": 82.19, "gamma": 88.85}, "sites": [["C", "2i", 0.0604, 0.3869, 0.1615], ["C", "2i", 0.0768, 0.6378, 0.089], ["C", "2i", 0.1179, 0.7082, 0.9037], ["C", "2i", 0.2307, 0.6699, 0.3367], ["C", "2i", 0.2572, 0.7305, 0.1519], ["C", "2i", 0.3828, 0.7951, 0.4026], ["H", "2i", 0.0238, 0.3351, 0.2935], ["H", "2i", 0.0773, 0.292, 0.8735], ["H", "2i", 0.1222, 0.8869, 0.8519], ["H", "2i", 0.2191, 0.3191, 0.1316], ["H", "2i", 0.2786, 0.6508, 0.8659], ["H", "2i", 0.2591, 0.4948, 0.3893], ["F", "2i", 0.0188, 0.7134, 0.3916], ["F", "2i", 0.2704, 0.9547, 0.0848], ["F", "2i", 0.3203, 1.0011, 0.3828], ["F", "2i", 0.3775, 0.6928, 0.5636], ["F", "2i", 0.4086, 0.1999, 0.6658], ["F", "2i", 0.458, 0.6548, 0.1067]], "relaxed_in": "r²SCAN+rVV10", "starting_structure": "a measured one from the Crystallography Open Database"}, "values": {"refractive_index_at_long_wavelengths": 1.5, "electronic_permittivity": 2.24, "refractive_index_at_589_nm": 1.5, "refractive_index_at_589_nm_by_polarisation": {"at 42° from b": 1.5, "nearly perpendicular to the ab plane": 1.5, "at 44° from a": 1.51}, "birefringence_at_long_wavelengths": 0.02, "birefringence_at_589_nm": 0.02, "abbe_number": 92, "onset_of_direct_absorption_at_1_per_μm_eV": 8.36, "onset_above_band_gap_eV": 0.28, "onset_of_direct_absorption_at_10_per_μm_eV": 9.33, "direct_absorption_at_589_nm_per_μm": 0, "efficiency_of_an_ideal_solar_cell_0.5_μm_thick_by_direct_absorption_percent": 0.0}, "ground_state": {"method": "r²SCAN+rVV10", "program": "dft", "energy_above_hull_meV_per_atom": 225, "magnetic_order": "none"}, "notes_on_the_results": {"notes": ["Every transition is moved up by 1.16 eV, which makes the least direct gap 8.17 eV, as in HSE06. The band gap in HSE06 is 8.08 eV, and without phonons nothing is absorbed between the two.", "The transition across r²SCAN+rVV10's least direct gap, at the zone-boundary point k = (0.5, 0, 0), is forbidden or nearly so: its Kane energy 2|p|²/m is under 0.01 eV. The first transition at that point whose mean Kane energy is 1 eV or more lies 2.14 eV higher.", "Some polarisation reaches 1 per μm at 8.31 eV, and at 8.92 eV all of them do, a spread of 0.60 eV. The first polarisation lies at 8° from c and the last at 32° from b, 89° apart. In between, the strongest absorption falls back to 1.4 per μm, at 8.66 eV.", "Up to 15 eV, the mean ε₂, smoothed by 0.1 eV, has peaks of 0.28 at 8.9 eV and 2.8 at 13.9 eV.", "The remaining notes are on the crystal's structure and ground state.", "Its volume ends 11% smaller than in the measured structure from which it began. The calculation leaves out thermal and zero-point expansion."]}, "run_times": {"this_property": ["HSE06 single point with band energies (36 atoms, 18 k-points, bands at 7 k-points): 23 s on 16 vCPUs (AMD EPYC).", "r²SCAN+rVV10 single point with independent-particle optics (36 atoms, 72 k-points, 36-point k-mesh for the optics, 165 bands, k·p interpolation between the k-points): 30 s on 16 vCPUs (AMD EPYC).", "r²SCAN+rVV10 single point with independent-particle optics (36 atoms, 72 k-points, 1 k-point for the optics, 65 empty bands): 21 s on 16 vCPUs (AMD EPYC).", "Together these used 20 vCPU-minutes."]}}